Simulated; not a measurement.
{"formula": "Sr3BiRhO6", "space_group": "R-3c", "property": "dielectric response", "method": {"name": "r²SCAN perturbation theory, at 0 K", "program": "dft", "known_error": "In our tests of r²SCAN on salts of Pb or Bi, without spin–orbit coupling, the static permittivity was typically 17% from the measured one and up to 68% (12 crystals), and no electronic permittivity under 10 was compared with a measurement."}, "notes": ["The indices and the reflectance, at normal incidence, hold well below the gap and above the vibrations, and the polarisability is by Clausius and Mossotti's relation. A single permittivity is a mean over directions, and the single index and the reflectance follow from the mean electronic permittivity. The principal indices are listed lowest first, and the birefringence is their spread.", "Tensors have x along a and y in the plane of a and b, and a Born tensor is that of the atom at its site's listed position, with a row for each direction of the field.", "The listed frequencies are harmonic, at Γ and transverse, with each degenerate set given once. Stability away from Γ wasn't calculated.", "The remaining notes are on the crystal's structure and ground state.", "With spin–orbit coupling a gap in r²SCAN is usually too narrow, so it needn't be nearer the real one than the gap without."], "caution": "Some of these results are doubtful; see the notes after them.", "values": {"static_permittivity": 20.1, "electronic_permittivity": 5.29, "ionic_permittivity": 14.8, "refractive_index": 2.3, "principal_refractive_indices": [2.149, 2.149, 2.576], "birefringence": 0.427, "reflectance_below_the_gap": 0.155, "electronic_polarisability_Å3_per_formula_unit": 22.6, "static_permittivity_tensor": [[14.8, 0, 0], [0, 14.8, 0], [0, 0, 30.6]], "electronic_permittivity_tensor": [[4.62, 0, 0], [0, 4.62, 0], [0, 0, 6.64]], "born_charges_e": [{"site": "Sr", "mean": 2.69, "tensor": [[2.61, 0, 0], [0, 3.08, 0.43], [0, 0.16, 2.39]]}, {"site": "Bi", "mean": 4.09, "tensor": [[2.27, 0, 0], [0, 2.27, 0], [0, 0, 7.74]]}, {"site": "Rh", "mean": 1.48, "tensor": [[1.18, -0.02, 0], [0.02, 1.18, 0], [0, 0, 2.09]]}, {"site": "O", "mean": -2.28, "tensor": [[-1.54, 0.57, -0.06], [0.49, -2.46, -0.02], [0, -0.14, -2.83]]}], "infrared_active_frequencies_cm-1": [90, 115, 123, 128, 149, 159, 178, 187, 258, 270, 302, 315, 361, 366, 420, 451, 500], "permittivity_that_each_adds": [1.43, 0.01, 0.35, 0.32, 0.01, 3.26, 1.72, 4.82, 0.01, 0.09, 0.86, 0.08, 0.11, 0.1, 0.55, 0.84, 0.21], "other_optical_frequencies_cm-1": [67, 87, 108, 113, 134, 151, 160, 163, 185, 197, 200, 226, 230, 272, 285, 298, 316, 366, 438, 443, 488, 494, 507, 510, 537], "highest_polar_longitudinal_frequency_cm-1": 560}, "structure": {"cell": {"a": 9.733, "c": 11.765}, "sites": [["Sr", "18e", 0.3684, 0, 0.25], ["Bi", "6a", 0, 0, 0.25], ["Rh", "6b", 0, 0, 0], ["O", "36f", 0.0241, 0.1824, 0.3946]], "relaxed_in": "r²SCAN", "starting_structure": "a guess, made by putting other elements into another crystal's structure, and relaxing or resizing it with learned potentials"}, "ground_state": {"method": "r²SCAN", "program": "dft", "energy_above_hull_meV_per_atom": 0, "magnetic_order": "none"}, "notes_on_the_results": {"notes": ["The k-mesh may be coarse for the vibrations. It wasn't refined further, since a small error in their forces would change the static permittivity by under 4%.", "Of the 14.8 that the ions add to the mean permittivity, 4.82 comes from the vibration at 187 cm⁻¹ (kinetic energy 35% O, 28% Rh, 20% Sr and 18% Bi), 3.26 from that at 159 cm⁻¹ (55% Sr, 29% Rh and 14% O) and 1.72 from that at 178 cm⁻¹ (69% Sr, 18% Rh and 12% O). The lowest vibration that adds 0.1 or more is at 90 cm⁻¹ (55% Sr and 43% Bi), and adds 1.43. The polar vibrations' mean frequency, weighted by what each adds and taken over inverse squares, is 162 cm⁻¹.", "The lowest optical vibration's kinetic energy is 80% Bi and 14% O, and the highest one's 100% O.", "The structure's symmetry forbids piezoelectricity.", "The remaining notes are on the crystal's structure and ground state.", "Without spin–orbit coupling, a wide gap in r²SCAN of an oxide of Bi is typically within about 10% of the measured edge of absorption."]}, "run_times": {"this_property": ["r²SCAN DFPT Γ-point phonons, permittivity and Born charges with their ground state (22 atoms, 54 k-points, further k-points of its own for the field's response): 1.9 min on 16 vCPUs (Intel Xeon)."]}}